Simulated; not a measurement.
{"formula": "SrCaGeS4", "space_group": "P2_1/m", "property": "electric field gradients and quadrupole couplings", "method": {"name": "r²SCAN", "program": "dft", "known_error": "In our tests on 74 crystals, 83 quadrupole couplings of various elements lay typically 10% from the measured ones, and within 25% four times in five, though small ones can be far off."}, "notes": ["The gradients are for atoms at rest. Vzz is the tensor's principal value of largest size. A coupling is the size of eQVzz/h, for the isotope's tabulated quadrupole moment Q (Stone, IAEA, INDC(NDS)-0833, 2021). A site's number counts its element's sites in the structure's order.", "The remaining notes are on the crystal's structure and ground state.", "The gap in r²SCAN is typically 20 to 30% too narrow, by our tests."], "caution": "Some of these results are doubtful; see the notes after them.", "values": {"sites": {"Sr": {"Vzz_1e21_V_per_m2": -3.13, "asymmetry": 0.04, "isotope": "87Sr", "quadrupole_coupling_size_MHz": 23.1, "highest_NQR_line_MHz": 3.84}, "Ca": {"Vzz_1e21_V_per_m2": 1.97, "asymmetry": 0.83, "isotope": "43Ca", "quadrupole_coupling_size_MHz": 1.95, "highest_NQR_line_MHz": 0.387}, "Ge": {"Vzz_1e21_V_per_m2": -1.38, "asymmetry": 0.28, "isotope": "73Ge", "quadrupole_coupling_size_MHz": 6.52, "highest_NQR_line_MHz": 1.08}, "S1": {"Vzz_1e21_V_per_m2": 13.7, "asymmetry": 0.08, "Vzz_axis": "towards a neighbouring Ge", "isotope": "33S", "quadrupole_coupling_size_MHz": 23.0, "highest_NQR_line_MHz": 11.5}, "S2": {"Vzz_1e21_V_per_m2": 14.4, "asymmetry": 0.07, "Vzz_axis": "towards a neighbouring Ge", "isotope": "33S", "quadrupole_coupling_size_MHz": 24.2, "highest_NQR_line_MHz": 12.1}, "S3": {"Vzz_1e21_V_per_m2": 12.7, "asymmetry": 0.07, "Vzz_axis": "towards a neighbouring Ge", "isotope": "33S", "quadrupole_coupling_size_MHz": 21.2, "highest_NQR_line_MHz": 10.6}}}, "structure": {"cell": {"a": 6.623, "b": 6.696, "c": 8.032, "beta": 107.45}, "sites": [["Sr", "2e", 0.2447, 0.25, 0.4373], ["Ca", "2e", 0.2737, 0.25, 0.9451], ["Ge", "2e", 0.7328, 0.25, 0.8132], ["S", "2e", 0.9242, 0.25, 0.6311], ["S", "2e", 0.9263, 0.25, 0.0863], ["S", "4f", 0.4924, 0.0026, 0.2426]], "relaxed_in": "r²SCAN", "starting_structure": "a calculated one from the Alexandria database"}, "ground_state": {"method": "r²SCAN", "program": "dft", "energy_above_hull_meV_per_atom": 26, "magnetic_order": "none"}, "notes_on_the_results": {"notes": ["By Löwdin's projections, S1's p orbital along the axis of Vzz holds 1.33 electrons, and the two across it 1.72 each on average; S2's p orbital along the axis of Vzz holds 1.32 electrons, and the two across it 1.73 each on average; S3's p orbital along the axis of Vzz holds 1.33 electrons, and the two across it 1.69 each on average. These counts move charge from anions to cations, so they compare only between sites with like neighbours, and to about 0.03 electron. In our tests such counts followed large changes of a gradient, but not always those of about 10%.", "Where the asymmetry is near 1, Vzz's sign and axis say little."]}, "run_times": {"this_property": ["r²SCAN single point with electric field gradients (14 atoms, 120 k-points): 10 s on 16 vCPUs (AMD EPYC).", "r²SCAN single point (14 atoms, 120 k-points): 11 s on 16 vCPUs (AMD EPYC).", "Together these used 5.6 vCPU-minutes."]}}